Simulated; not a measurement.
{"formula": "La5Os2O12", "space_group": "C2/m", "property": "band gap", "method": {"name": "HSE06, without phonons or spin–orbit coupling", "program": "dft", "known_error": "In our one test on a magnet of a 4d or 5d metal HSE06's gap was about 2 eV wider than the measured one, and in 44 magnetic insulators of 3d metals it missed by 0.7 eV on average."}, "notes": ["Whether the gap is direct is judged in the zone of the magnetic cell, which is twice as large as the crystal's primitive cell and folds its bands.", "Spin–orbit coupling, which is left out, may change this gap.", "An atomic sphere holds only a third to three quarters of a 4d or 5d ion's spin.", "The remaining notes are on the crystal's structure and ground state.", "The magnetic orders were compared without spin–orbit coupling, which is strong on Os, and can change which is lowest.", "r²SCAN can choose the wrong magnetic order, or give one to a crystal that really has none."], "caution": "Some of these results are doubtful; see the notes after them.", "values": {"band_gap_eV": 1.25, "gap_type": "indirect, but nearly direct", "least_direct_gap_eV": 1.26, "band_gap_with_spin_orbit_eV": null, "sizes_of_the_largest_moments_within_atomic_spheres_μB": {"Os": 0.75, "O": 0.13}}, "structure": {"cell": {"a": 13.147, "b": 5.79, "c": 7.954, "beta": 107.78}, "sites": [["La", "2a", 0, 0, 0], ["La", "4i", 0.3082, 0, 0.1462], ["La", "4i", 0.3122, 0, 0.6663], ["Os", "4h", 0, 0.2185, 0.5], ["O", "4i", 0.001, 0, 0.6928], ["O", "4i", 0.501, 0, 0.6585], ["O", "8j", 0.1554, 0.2504, 0.0774], ["O", "8j", 0.1576, 0.2438, 0.5776]], "relaxed_in": "r²SCAN", "starting_structure": "a calculated one from the Alexandria database"}, "ground_state": {"method": "r²SCAN", "program": "dft", "energy_above_hull_meV_per_atom": 44, "band_gap_eV": 0.39, "band_gap_with_spin_orbit_eV": 0.3, "magnetic_order": "antiferromagnetic"}, "notes_on_the_results": {"notes": ["HSE06 can hold up moments and open a false gap in a compound of a 4d or 5d metal that is really a metal, as many ruthenates and molybdates are.", "HSE06 with spin–orbit coupling isn't set up here for magnets. The change that the coupling makes in r²SCAN would leave a gap of 1.16 eV, but what it does to this partly filled shell there needn't hold in HSE06.", "The remaining notes are on the crystal's structure and ground state.", "The ground state's band edges weren't searched for again with spin–orbit coupling, so its gap with that may be too wide."]}, "run_times": {"this_property": ["HSE06 single point with band energies (38 atoms, 18 k-points, bands at 6 k-points, spin-polarised): 3.1 min on 32 vCPUs (AMD EPYC)."]}}